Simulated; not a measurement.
{"formula": "Er3Ga2", "space_group": "I4/mcm", "property": "Bader charges", "method": {"name": "r²SCAN, with Bader's analysis of the density", "program": "our DFT code", "known_error": "In our tests on ten compounds of lanthanides with 4f in the core, our DFT code's charge on the lanthanide was 0.03 to 0.08 e higher than VASP's, and no other element's differed by more."}, "notes": ["Sites are numbered by element in the order of the structure's list, and are given only where an element's atoms differ by 0.05 e or more.", "A Bader charge is not an oxidation state: in a salt it's usually smaller, and in an alloy it also counts how the atoms share the space.", "Our own script averages the atoms' charges, and gives any maximum of the density on a bond between two like atoms of a non-metal or metalloid to those atoms.", "Electrons between the atoms, as in an electride, count as an atom's unless the density has a maximum there.", "The remaining notes are on the crystal's structure and ground state.", "Er is calculated as trivalent, with its 4f electrons held in the core, so their moment and levels are left out. Its PAW file is pslibrary's, regenerated with an added f projector that was set by agreement with VASP."], "caution": "The crystal's structure or ground state is in some doubt; see the notes after the results.", "structure": {"cell": {"a": 11.465, "c": 14.608}, "sites": [["Er", "8g", 0, 0.5, 0.1467], ["Er", "8h", 0.1681, 0.6681, 0], ["Er", "32m", 0.0675, 0.2024, 0.1357], ["Ga", "4a", 0, 0, 0.25], ["Ga", "4c", 0, 0, 0], ["Ga", "8h", 0.3823, 0.8823, 0], ["Ga", "16l", 0.1777, 0.6777, 0.2009]], "relaxed_in": "r²SCAN", "starting_structure": "a calculated one from the Materials Project"}, "values": {"mean_charges_e": {"Er": 1.33, "Ga": -2.0}, "charges_of_unlike_sites_e": {"Er1": 1.22, "Er2": 1.28, "Er3": 1.37, "Ga1": -1.96, "Ga2": -2.07, "Ga3": -2.28, "Ga4": -1.85}, "mean_basin_volumes_Å3": {"Er": 18.9, "Ga": 31.6}}, "ground_state": {"method": "r²SCAN", "program": "our DFT code", "energy_above_hull_meV_per_atom": 0, "magnetic_order_without_4f_moments": "ferromagnetic", "kind_of_order_is_decided_in_this_method": false}, "notes_on_the_results": {"notes": ["The remaining notes are on the crystal's structure and ground state.", "Learned potentials relaxed some other structures of this formula and put them higher, and DFT didn't calculate them, so one may still be lower.", "The magnetic order is undecided, since a rougher run with opposed spins, which are slight within the atomic spheres, ended near or below parallel spins and wasn't followed up. DFT often gives a metal weak moments, outside its 4f shells, that the real one lacks, so this one's may not be real. In the real crystal, ordered 4f spins can induce such weak moments, and set their order."]}, "run_times": {"this_property": ["Our DFT code, r²SCAN single point with Bader charges, 2 runs (40 atoms, 5×5×5 k-mesh, spin-polarised): 2.0 to 6.5 min each on 16 vCPUs."]}}